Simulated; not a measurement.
{"formula": "UH2Cl2", "space_group": "R-3m", "property": "effective masses", "method": {"name": "r²SCAN+rVV10 without spin–orbit coupling or phonons, as the bare bands' conductivity masses, averaged over each edge's carriers at 300 K", "program": "The DFT code and BoltzTraP2 26.3.1"}, "notes": ["A carrier's mass is the harmonic mean over directions.", "The distance to the next band is the least at one k-point, among the states within 0.1 eV of the edge.", "The masses are averaged over magnetic domains.", "A density-of-states mass is that of one band with both spins which would hold as many carriers.", "The moments are held in their order, which a real crystal may have lost at 300 K. Another order, even of nearly the same energy, can halve or double a heavy mass.", "Values are capped at 50 mₑ. A heavier mass is only rough, and the interpolation's noise can make it far too light.", "In reality an actinide's 5f bands are much changed by spin–orbit coupling and by correlation, which are left out, so the figures for any edge that is made of them are only a rough guide.", "Coordinates of k are in the reciprocal axes of the conventional cell.", "The remaining notes are on the crystal's structure and ground state.", "A partly filled 5f shell has several states in r²SCAN, and a calculation can end in one that is up to 0.1 eV per atom above the lowest, with another gap and another ranking of the magnetic orders.", "The ground state's moments on uranium are the spins alone, without the orbital moments that spin–orbit coupling brings. The real moments on uranium, and their order, may be quite different, or they may vanish.", "r²SCAN puts the filled 5f levels of uranium too high and the empty ones too low, so the real gap may be much wider than r²SCAN's, as it was by 1.5 to 2 eV in our tests of three dioxides.", "With spin–orbit coupling a gap in r²SCAN+rVV10 is usually too narrow, so it needn't be nearer the real one than the gap without.", "r²SCAN+rVV10 can choose the wrong magnetic order, or give one to a crystal that really has none."], "caution": "Some of these results are doubtful; see the notes after them.", "values": {"electron_mass_mₑ": 4.8, "electron_masses_by_direction_mₑ": {"in the ab plane": 3.2, "along c": "over 50"}, "electron_density_of_states_mass_mₑ": 6.5, "effective_density_of_conduction_states_at_300_K_per_cm3": 4.2e+20, "conduction_bottom_at": "near k = (0.21, 0, 0.98)", "distance_to_the_next_conduction_band_of_its_spin_eV": 0.28, "distance_to_the_conduction_bottom_of_the_other_spin_eV": 0.89, "hole_mass_mₑ": 2.7, "hole_masses_by_direction_mₑ": {"in the ab plane": 1.8, "along c": "over 50"}, "hole_density_of_states_mass_mₑ": 3.7, "effective_density_of_valence_states_at_300_K_per_cm3": 1.8e+20, "valence_top_at": "Γ", "distance_to_the_next_valence_band_of_its_spin_eV": 0.07, "distance_to_the_valence_top_of_the_other_spin_eV": 1.5}, "structure": {"cell": {"a": 3.652, "c": 20.955}, "sites": [["U", "3a", 0, 0, 0], ["H", "6c", 0, 0, 0.3558], ["Cl", "6c", 0, 0, 0.2376]], "relaxed_in": "r²SCAN+rVV10", "starting_structure": "a calculated one from the Alexandria database"}, "ground_state": {"method": "r²SCAN+rVV10", "program": "dft", "energy_above_hull_meV_per_atom": 94, "magnetic_order": "ferromagnetic", "kind_of_order_is_decided_in_this_method": false}, "notes_on_the_results": {"notes": ["Electrons, whose edge lies at a point near k = (0.21, 0, 0.98): 3.18 mₑ in the ab plane and 450 along c, with a harmonic mean of 4.76. Their density-of-states mass, that of one band with both spins which would hold as many carriers as all their valleys do, is 6.51 mₑ. At the edge's own wavevector, the next band of its spin lies 0.47 eV higher. Among the states within 0.1 eV of the edge, that vertical distance falls to about 0.28 eV. The other spin's edge lies about 0.89 eV higher.", "Holes, whose edge lies at Γ: 1.79 mₑ in the ab plane and 220 along c, with a harmonic mean of 2.67. Their density-of-states mass, that of one band with both spins which would hold as many carriers as all their valleys do, is 3.71 mₑ. At the edge's own wavevector, the next band of its spin lies 0.17 eV lower. Among the states within 0.1 eV of the edge, that vertical distance falls to about 0.07 eV. The other spin's edge lies about 1.50 eV lower.", "The gap of these bands, 0.52 eV, is well under HSE06's, 2.61, so their edges may be other states than the real ones, or have other shapes.", "The remaining notes are on the crystal's structure and ground state.", "The magnetic order is undecided, since the lowest states are too close to rank with confidence.", "A distortion to a lower symmetry strains the crystal by up to 1.3% and shifts atoms by up to 0.01 Å, which is averaged out in the structure that is given."], "on_the_method": {"known_error": "We have no test on magnets or on bands as narrow as its electrons', whose masses depend strongly on the functional, and whose real carriers often hop as small polarons."}}, "run_times": {"this_property": ["r²SCAN+rVV10 single point with band energies, 5 runs (5 atoms, 500 k-points, spin-polarised): from 26 s (bands at 199 k-points) to 37 s (bands at 320 k-points) on 16 vCPUs (Intel Xeon), summing to 2.8 min.", "r²SCAN+rVV10 single point with band energies (5 atoms, 500 k-points, bands at 2 k-points, spin-polarised): 91 s on 4 vCPUs (Intel Xeon).", "BoltzTraP2, band interpolation and Boltzmann transport (5 atoms, 4 bands, 698 irreducible k-points): 14 s on 4 vCPUs (AMD EPYC).", "Together these used 52 vCPU-minutes."]}}